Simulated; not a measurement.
{"formula": "C18H16N2", "space_group": "P-1", "property": "spin–orbit splittings at the band edges", "method": {"name": "r²SCAN with spin–orbit coupling", "program": "dft", "known_error": "In our tests on 11 semiconductors with no atom heavier than tellurium, r²SCAN's split-off energies were typically 5% under the measured ones (in Carrier and Wei, arXiv:cond-mat/0403409), while its gaps are usually too narrow, and its spin splittings have had only one test against measurement (Sakano et al., arXiv:1205.3005)."}, "notes": ["The bands, and so the gap, were made self-consistent with spin–orbit coupling, with no atom moved.", "The crystal has an inversion, which with time reversal keeps every level twofold, so no band's spins are split.", "Coordinates of k are in the reciprocal axes of the conventional cell.", "The remaining notes are on the crystal's structure and ground state.", "In a crystal of molecules, the gap in r²SCAN+rVV10 was typically 35 to 45% narrower than by G₀W₀ in our tests."], "structure": {"cell": {"a": 5.02, "b": 11.614, "c": 12.114, "alpha": 109.88, "beta": 100.35, "gamma": 101.22}, "sites": [["C", "2i", 0.0292, 0.0808, 0.4089], ["C", "2i", 0.0558, 0.1855, 0.2759], ["C", "2i", 0.0888, 0.7437, 0.6355], ["C", "2i", 0.1057, 0.813, 0.5475], ["C", "2i", 0.1205, 0.2061, 0.176], ["C", "2i", 0.126, 0.0861, 0.3043], ["C", "2i", 0.1727, 0.4246, 0.904], ["C", "2i", 0.216, 0.314, 0.9366], ["C", "2i", 0.2575, 0.1275, 0.1071], ["C", "2i", 0.2651, 0.0078, 0.2356], ["C", "2i", 0.2978, 0.4243, 0.8047], ["C", "2i", 0.3107, 0.5082, 0.7451], ["C", "2i", 0.3307, 0.0294, 0.1368], ["C", "2i", 0.382, 0.2479, 0.8512], ["C", "2i", 0.4198, 0.3232, 0.7732], ["C", "2i", 0.4273, 0.6106, 0.3771], ["C", "2i", 0.4424, 0.695, 0.3185], ["C", "2i", 0.45, 0.4902, 0.6542], ["H", "2i", -0.0054, 0.7509, 0.4531], ["H", "2i", 0.0307, 0.3569, 0.4124], ["H", "2i", 0.014, 0.2502, 0.9264], ["H", "2i", 0.0672, 0.2823, 0.152], ["H", "2i", 0.2149, 0.5859, 0.7708], ["H", "2i", 0.2699, 0.148, 0.7954], ["H", "2i", 0.298, 0.746, 0.6831], ["H", "2i", 0.322, 0.8525, 0.5479], ["H", "2i", 0.3069, 0.142, 0.0285], ["H", "2i", 0.3204, 0.9327, 0.2607], ["H", "2i", 0.3293, 0.3498, 0.0327], ["H", "2i", 0.3173, 0.6226, 0.4478], ["H", "2i", 0.3468, 0.7731, 0.3439], ["H", "2i", 0.4387, 0.9701, 0.0819], ["H", "2i", 0.4131, 0.7492, 0.0966], ["H", "2i", 0.4667, 0.5553, 0.6077], ["N", "2i", 0.052, 0.5098, 0.9537], ["N", "2i", 0.0558, 0.994, 0.4507]], "relaxed_in": "r²SCAN+rVV10", "starting_structure": "a measured one from the Crystallography Open Database"}, "values": {"r²SCAN_gap_without_the_coupling_eV": 2.24, "r²SCAN_gap_with_the_coupling_eV": 2.24, "valence_top_at": "zone-boundary point k = (0.5, 0, −0.5)", "conduction_bottom_at": "zone-boundary point k = (0, 0.5, −0.5)", "valence_spin_splitting_meV": 0, "valence_spin_splitting_coefficient_α_eV_Å": 0, "conduction_spin_splitting_meV": 0, "conduction_spin_splitting_coefficient_α_eV_Å": 0}, "ground_state": {"method": "r²SCAN+rVV10", "program": "dft", "energy_above_hull_meV_per_atom": 180, "magnetic_order": "none"}, "notes_on_the_results": {"notes": ["Without the coupling, neither edge is a threefold level that lies clear of the other bands, so no split-off energy is given.", "The remaining notes are on the crystal's structure and ground state.", "Its volume ends 6% smaller than in the measured structure from which it began. The calculation leaves out thermal and zero-point expansion."]}, "run_times": {"this_property": ["r²SCAN single point, 2 runs (72 atoms): 15 s (16 k-points) and 70 s (72 k-points) on 16 vCPUs (Intel Xeon).", "r²SCAN single point with band energies, 2 runs (72 atoms, 16 k-points): 14 s (bands at 14 k-points) and 55 s (bands at 82 k-points) on 16 vCPUs (Intel Xeon).", "r²SCAN+SOC single point with band energies (72 atoms, 16 k-points, with a search for the band edges over many further k-points): 44 s on 16 vCPUs (Intel Xeon).", "Together these used 53 vCPU-minutes."]}}